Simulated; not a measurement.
{"step": "Mo(CH2CHCH2)(Cp)* → Mo(CH2CHCH2)* + (Cp)*", "abbreviations": {"Cp": "cyclopentadienyl, C5H5"}, "face": "Mo(110)", "about": "Part of a network of reactions for the thermal atomic layer deposition of Mo on itself. The slab was cut from the crystal at rev-vdW-DF2's lattice (a = 3.149 Å), and is 6.7 Å thick, with its lowest 50% of atoms held. In rev-vdW-DF2's tests of this slab with Cl, CO and an adatom, a finer k-mesh than the energies' moved an energy of adsorption by up to 0.03 eV (1.5%), a wider cell (where the site was the same) by 0.02 eV (0.8%), and more held layers by 0.02 eV (0.9%), where the percentages are of those energies' mean size. ", "method": "Plane-wave PAW DFT in our DFT code. rev-vdW-DF2 made the structures and vibrations, from starts that learned potentials proposed, and r²SCAN+rVV10, optB88-vdW and RPBE are single points on those structures. optB88-vdW is close kin to rev-vdW-DF2, so their agreement shows little, and RPBE has no dispersion, so it binds large fragments too weakly. A star marks what is adsorbed. Each fragment is alone in its cell on a clean face, where a film that grows is crowded and rough. Energies are electronic, with no zero-point energy unless they say so. The slab is Mo64, with its lowest 32 atoms held, in a cell of 1.12 nm² by 25 Å, with a dipole correction. Its k-mesh is 2×2 shifted for structures and 3×3 for energies, which are extrapolated from a Gaussian smearing of 0.2 eV. Each energy had a search for lower electronic states. rev-vdW-DF2's also tested for a magnet, and the other methods have spin only where it found one. Wavenumbers are with the slab held still, so by the reduced mass the stretch of a bond to one of its atoms is too low, by up to about half where that atom is much the lighter. Reactants and products are each at their lowest found, and apart, from runs that aren't among those timed here. Atoms count as bonded within 1.22 times the sum of their covalent radii plus 0.1 Å, and hollows of different stacking aren't told apart.", "search": "The learned potential PET-MAD began 32 scans, and refined the lowest, which it also tried at 24 other places. Another learned potential climbed from 32 copies of the lowest tops. DFT tried 1 of the lowest paths, and a lower one may exist. Moves between sites and conformers are taken to be faster than the step. One calculator jumped between all these structures, which is the likely cause of any warning on its trajectory's energy.", "known_errors": ["Against 15 barriers of small molecules on Ru, Rh, Ir and NiAl, derived from measurements (three are those of functionals that match molecular beams, one of them RPBE), the mean absolute error was 0.41 eV (46% of the mean size) in rev-vdW-DF2, 0.50 (55%) in r²SCAN+rVV10, 0.35 (39%) in optB88-vdW and 0.16 (18%) in RPBE. On average rev-vdW-DF2 put the 7 from the gas 0.56 eV (77%) too low, the 5 splittings on the surface 0.29 eV (31%) too low and the 3 recombinations 0.28 eV (22%) too high. In rev-vdW-DF2, 29 differences between them of over 0.2 eV (0.87 on average) were 58% off, and 86% had the right sign. So rev-vdW-DF2 missed our pass mark (0.2 eV and 25%, with differences under 50% off and 85% right in sign). RPBE met it. Trends between faces are barely tested. No measured case had a halogen, a precursor or a large ligand, or was on Mo or a silicide.", "In all 26 whole reactions that were checked against tabulated enthalpies (of metal halides, carbonyls and RuO₄), all four methods put the way from the gaseous precursor to the film too far uphill, by a mean 1.6 to 1.9 eV a molecule (47% to 57% of the mean size). Their spread doesn't show this error, and how it's shared among the steps is unknown.", "A random 162 steps were searched again on PET-MAD alone, about three times as hard and from another seed. In rev-vdW-DF2 its top was over 0.1 eV lower (about 14% of a typical barrier) in 24, and that much higher in 11. Only 10 of the lower ones were converged saddles that lead to the products, and those were at most 0.5 eV lower.", "As a test of the program alone, VASP made r²SCAN+rVV10 single points on the same structures for 1099 steps of smaller fragments without spin. Its barriers differed from our DFT code's by a mean 0.004 eV (0.6% of their mean size), and by at most 0.03."], "outcome": "The top is a saddle that was converged on DFT's forces, with a negative curvature along its mode. DFT relaxations from its two sides gave the structures before and after it. Those could stop at 0.05 eV/Å, so either may be a shelf and no true minimum. It's the highest point of a path of several stages, not all of which DFT followed.", "top_above_the_reactants_eV": {"rev-vdW-DF2": 0.89, "r²SCAN+rVV10": 1.0, "optB88-vdW": 0.92, "RPBE": 1.38, "range": "0.49 eV, 47% of their mean size (0.11 eV without RPBE)"}, "reaction_energy_eV": {"rev-vdW-DF2": -0.17, "r²SCAN+rVV10": -0.14, "optB88-vdW": -0.1, "RPBE": 0.15, "range": "0.32 eV, 229% of their mean size (0.07 eV without RPBE)", "signs": "differ, but only by RPBE's"}, "rates": {"about": "By transition-state theory, at kT/h over the highest in free energy of the top and the two sides, with no tunnelling, diffusion or count of equivalent paths. Where two fragments meet, a constant is per site, and is to be multiplied by both coverages. The adsorbate's atoms vibrate harmonically on a rigid slab, with imaginary modes and those under 50 cm⁻¹ raised to that, which understates the entropy of what is loosely bound.", "°C": [200, 300, 400], "forward": {"rev-vdW-DF2_zero_point_change_to_the_top_eV": -0.08, "rev-vdW-DF2_prefactor_over_the_top_at_300_°C_per_s": "1.8e+12", "log10_rate_constant_per_s": {"rev-vdW-DF2": [3.5, 5.1, 6.2], "r²SCAN+rVV10": [2.4, 4.1, 5.4], "optB88-vdW": [3.2, 4.8, 6.0], "RPBE": [-1.7, 0.8, 2.5], "range": [5.2, 4.3, 3.7], "range_without_RPBE": [1.1, 1.0, 0.8]}}, "backward": {"rev-vdW-DF2_zero_point_change_to_the_top_eV": -0.03, "rev-vdW-DF2_prefactor_over_the_top_at_300_°C_per_s": "4.6e+12", "log10_rate_constant_per_s": {"rev-vdW-DF2": [1.7, 3.6, 5.0], "r²SCAN+rVV10": [0.7, 2.9, 4.3], "optB88-vdW": [2.1, 4.0, 5.3], "RPBE": [-0.2, 2.1, 3.7], "range": [2.3, 1.9, 1.6], "range_without_RPBE": [1.4, 1.1, 1.0]}}}, "in_rev-vdW-DF2": {"apart": {"Mo(CH2CHCH2)(Cp)*": "Mo to 4 Mo; C to 2 Mo; C to 1 Mo (×2); C to 3 Mo; H to 1 Mo", "Mo(CH2CHCH2)*": "Mo to 4 Mo; C to 3 Mo; H to 1 Mo; C to 1 Mo; C to 2 Mo", "(Cp)*": "C to 2 Mo (×4); C to 1 Mo"}, "along_the_path": {"before": {"eV_against_the_top_on_the_structures_mesh": -0.84, "parting_Mo1–C18_Å": 2.27, "bonded": "Mo to 4 Mo; C to 3 Mo; H to 1 Mo; C to 1 Mo (×4); C to 2 Mo (×3)"}, "top": {"eV_against_the_top_on_the_structures_mesh": 0.0, "parting_Mo1–C18_Å": 3.03, "bonded": "Mo to 4 Mo; C to 3 Mo; H to 1 Mo; C to 1 Mo (×5); C to 2 Mo (×2)"}, "after": {"eV_against_the_top_on_the_structures_mesh": -0.21, "parting_Mo1–C18_Å": 3.58, "bonded": "Mo to 4 Mo; C to 3 Mo; H to 1 Mo (×2); C to 1 Mo (×3); C to 2 Mo (×4)"}}, "at_the_top": {"bonds_to_the_slab_Å": {"Mo1–Mo(s)": [2.39, 2.41, 2.82, 2.88], "C2–Mo(s)": [2.35, 2.38, 2.41], "H3–Mo(s)": [2.16], "C5–Mo(s)": [2.15], "C7–Mo(s)": [2.33, 2.54], "C10–Mo(s)": [2.22], "C12–Mo(s)": [2.4, 2.61], "C14–Mo(s)": [2.36], "C16–Mo(s)": [2.33], "C18–Mo(s)": [2.44]}, "own_bonds_Å": {"Mo1–C5": 2.39, "C2–C5": 1.5, "C5–C7": 1.47, "C10–C12": 1.48, "C12–C14": 1.5, "C14–C16": 1.42, "C10–C18": 1.49, "C16–C18": 1.46}, "bader_charge_e": -1.88, "bader_charges_e": {"Mo1": 0.13, "C2": -0.43, "C5": -0.29, "C7": -0.31, "C10": -0.21, "C12": -0.27, "C14": -0.19, "C16": -0.16, "C18": -0.24}, "work_function_eV": {"clean": 4.84, "with_it": 3.77}, "d_band_centre_of_the_bonded_atoms_when_clean_eV": -0.21, "largest_move_of_a_slab_atom_Å": 0.21, "wavenumbers_cm-1": "152i 88 114 118 153 181 211 224 236 251 275 310 339 354 461 488 513 542 591 646 670 679 688 707 732 817 827 853 888 905 916 962 973 992 1011 1038 1045 1079 1170 1196 1204 1209 1245 1259 1296 1345 1378 2533 2607 2654 2800 2891 3026 3045 3056 3071 3105", "structure_Å": "Mo1 0.00 0.00 1.87; C2 -1.51 3.01 1.77; H3 -2.35 3.70 2.12; H4 -0.54 3.47 2.13; C5 -1.69 1.63 2.31; H6 -1.08 1.35 3.22; C7 -3.09 1.18 2.20; H8 -3.28 0.24 2.73; H9 -3.80 1.98 2.46; C10 3.29 0.60 2.20; H11 2.74 1.33 2.80; C12 4.76 0.64 2.13; H13 5.25 1.43 2.72; C14 5.24 -0.77 2.24; H15 6.22 -1.06 2.62; C16 4.11 -1.63 2.37; H17 4.13 -2.65 2.74; C18 2.89 -0.84 2.21; H19 2.02 -1.18 2.81; Mo(s) -0.91 -1.33 0.07; Mo(s) -1.90 1.26 0.21; Mo(s) 1.82 -1.34 0.07; Mo(s) 0.91 1.22 0.03; Mo(s) -2.81 3.88 0.02; Mo(s) -0.01 3.76 0.04; Mo(s) 6.33 1.26 0.14; Mo(s) 3.64 1.29 0.11; Mo(s) 4.54 -1.43 0.09"}}, "run_times": ["a search for a fragment's poses with the learned potential PET-MAD (83 atoms): 750 s on 16 vCPUs (AMD EPYC).", "a search for a step's saddles with the learned potential PET-MAD (83 atoms): 2,280 s on 16 vCPUs (AMD EPYC).", "rev-vdW-DF2 search for a saddle and its ends in our DFT code, with the learned potential PET-MAD choosing the steps (83 atoms): 901 s on 16 vCPUs (AMD EPYC).", "rev-vdW-DF2 relaxation of a slab in our DFT code (64 atoms): 29 s on 16 vCPUs (AMD EPYC).", "rev-vdW-DF2 single point on a slab in our DFT code, with a search for lower electronic states, 3 runs (64 to 83 atoms): 20 to 415 s each on 16 vCPUs (AMD EPYC).", "r²SCAN+rVV10 single point on a slab in our DFT code, with a search for lower electronic states, 2 runs (64 to 83 atoms): 166 to 227 s each on 16 vCPUs (AMD EPYC).", "optB88-vdW single point on a slab in our DFT code, with a search for lower electronic states, 2 runs (64 to 83 atoms): 41 to 61 s each on 16 vCPUs (AMD EPYC).", "RPBE single point on a slab in our DFT code, with a search for lower electronic states, 2 runs (64 to 83 atoms): 45 s each on 16 vCPUs (AMD EPYC).", "searches for saddles and their ends with a learned potential, and not DFT (83 atoms): 21 s on one shared H100.", "rev-vdW-DF2 force constants of an adsorbate by finite differences in our DFT code, 4 runs (83 atoms): 490 to 621 s each on 16 vCPUs (AMD EPYC)."]}